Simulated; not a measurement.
{"material": "perovskite CaTiO₃ with 1 Ba for Ca and 1 Zr for Ti in 8 formula units, with its cations in a quasi-random order, stress-free", "wanted": "its permittivity, soft modes and gap, as a capacitor's dielectric", "series": ["perovskite ATiO₃ with 1 Ba for A and 1 Zr for Ti in 8 formula units, with its cations in a quasi-random order, stress-free: A changes", "perovskite CaTiO₃ with 1 M for Ca and 1 Zr for Ti in 8 formula units, with its cations in a quasi-random order, stress-free: M changes", "perovskite CaTiO₃ with n times 1 Ba for Ca and 1 Zr for Ti, with its cations in a quasi-random order, stress-free: the share changes", "perovskite CaTiO₃ with 1 Ba for Ca and 1 M for Ti in 8 formula units, with its cations in a quasi-random order, stress-free: M changes", "perovskite CaTiO₃ with 1 Ba for Ca in 8 formula units, made neutral, with its cations in a quasi-random order, stress-free: what makes it neutral changes"], "method": "Plane-wave PAW DFT in VASP 6.6.1 (a patched build, r10), at 0 K and without spin, in a neutral periodic cell, Ca₇BaTi₇ZrO₂₄. It has a cutoff of 600 eV, mostly the GW potentials, a correction for Pulay stress, and 8 k-points, moved a quarter of a step off Γ. Its cations' order is the one in that cell whose pair correlations are nearest to a random alloy's. The learned potential PET-MAD searched for distortions from 34 shaken starts, and PBEsol relaxed its lowest 3 minima and went on from the lowest. Each functional relaxed the atoms and the lattice itself, and went on downhill wherever a vibration at Γ was unstable, alone or with a strain, whose stiffness was taken from the learned potential. So only distortions with this cell's period were tried. Force constants are by central differences: along all 117 directions in PBEsol, and along the soft and polar ones (15 in r²SCAN+rVV10 and 16 in the LDA) in the others, with PBEsol's between the rest. Optical permittivities and Born charges are by perturbation theory, which VASP doesn't have for meta-GGAs. So each permittivity that is labelled r²SCAN+rVV10 has that functional's structure and forces, but PBEsol's optical part and Born charges on that structure. For fields of 1 MV/cm, the atoms are relaxed at fixed strain under the field's forces on their zero-field Born charges, with the symmetry that the field leaves. Gaps are on a finer mesh through Γ. A hybrid's is for the r²SCAN+rVV10 structure, as PBEsol's gap there plus the hybrid's change from it on a coarse mesh. The dielectric-dependent hybrid is PBE0 with its share of exact exchange set to 1 over PBEsol's mean optical permittivity there.", "definitions": "Permittivities are relative and at fixed strain, for one domain with classical ions at 0 K, and have no part from moving walls, hopping defects or carriers. a, b and c are the conventional axes of the ideal perovskite structure, as this cell deforms them. Where it shears them, values along a, b and c are along the three perpendicular directions that lie nearest to them. A mean is a third of the trace. A numerical range is for every force constant being 0.1 eV/Å² stiffer or softer, and a permittivity is given as over a value where a direction that carries a dipole is too flat to resolve. The permittivity between two fields is the change in electric displacement over the change in field, each applied to the relaxed cell. An axis's soft mode is the lowest transverse vibration that gives at least a tenth of the ions' permittivity along it, or else the one that gives most. Where several give about a tenth, a slight change in the forces can change which that is. A negative frequency is an imaginary one. A polar distortion is one that allows a polarisation which the ions on their ideal sites wouldn't, and may be only a dopant's off-centring. Shifts are from the nearest ideal sites, less the anions' mean shift. Their polarisation has no part from the electrons, and includes that of the atoms that move around a dopant or vacancy, which isn't ferroelectricity. Space groups hold within 0.012 Å, and coordinations are Hoppe's effective ones. A cell's framework is the bonds of the cations on Ti's sites, up to 1.3 times each one's mean length. The cell counts as its phase while it keeps most of the ideal framework's bonds, gains few others, and keeps roughly its shape, so it may be tilted, distorted, or rebuilt around a dopant.", "known_errors": ["Against measurements, where the first method is judged by marks that were set beforehand. In these checks alone, a cell with any polar distortion counts as having a 1/ε of 0, since none of the measured crystals is ferroelectric.", "1/ε of titanates and KTaO₃ at room temperature, in r²SCAN+rVV10, PBEsol and the LDA: 5 values are off by a mean 46%, 61% and 32%, or with signs −43%, −61% and −12% (mark 20%). That misses. Scored again afterwards, with each polar cell's own permittivity: 5 values are off by a mean 36%, 42% and 32%, or with signs −33%, −41% and −12%.", "1/ε of rutile, titanates and BaZrO₃ under 50 K, in r²SCAN+rVV10, PBEsol and the LDA: 6 values are off by a mean 32%, 49% and 31%, or with signs −27%, −49% and −2.7% (mark 20%). That misses.", "1/ε between undoped oxides or their axes, in r²SCAN+rVV10, PBEsol and the LDA: 20 changes are off by 23%, 24% and 26% of their mean size (mark 50%); the sign is right in 20, 20 and 20 of 20 (mark 80%). That passes. Scored again afterwards, with each polar cell's own permittivity: 20 changes are off by 24%, 26% and 26% of their mean size; the sign is right in 20, 19 and 20 of 20.", "1/ε with doping or alloying, in rutile, perovskites and MgO, where Al in rutile has only a sign, in r²SCAN+rVV10, PBEsol and the LDA: 7 changes are off by 132%, 122% and 136% of their mean size (mark 50%); the sign is right in 8, 5 and 7 of 10 (mark 80%). That misses. Scored again afterwards, with each polar cell's own permittivity: 7 changes are off by 62%, 72% and 63% of their mean size; the sign is right in 8, 6 and 7 of 10.", "Whether a crystal, alloy or strained film is ferroelectric when cold, in r²SCAN+rVV10, PBEsol and the LDA: it's right in 17, 15 and 17 of 19 (mark 80%). That passes.", "SrTiO₃'s permittivity between ±1 MV/cm at room temperature, from a fit that is probably extrapolated, and which of two directions in rutile a field lowers more, in r²SCAN+rVV10, PBEsol and the LDA: 1 value is off by 39%, 54% and 17%, or with signs 39%, 54% and 17% (mark 30%); the sign is right in 1, 1 and 1 of 1 (mark 100%). That misses.", "Undoped oxides' soft modes at room temperature, in r²SCAN+rVV10, PBEsol and the LDA: 11 values are off by a mean 17%, 27% and 15%, or with signs −14%, −27% and −9% (mark 15%). That misses.", "Undoped oxides' lattice constants at room temperature, in r²SCAN+rVV10, PBEsol and the LDA: 12 values are off by a mean 0.2%, 0.3% and 1.2%, or with signs −0.2%, −0.3% and −1.2% (mark 0.5%). That passes.", "Undoped oxides' optical permittivity, which for the first method is PBEsol's on its structure, in r²SCAN+rVV10, PBEsol and the LDA: 7 values are off by a mean 15%, 16% and 15%, or with signs 15%, 16% and 15% (mark 10%). That misses.", "Undoped oxides' gaps, mostly optical ones, in HSE06, the dielectric-dependent hybrid, r²SCAN+rVV10, PBEsol and the LDA: 18 values are off by a mean 8%, 6%, 29%, 42% and 40%, or with signs −2.6%, 3.0%, −29%, −42% and −40% (mark 10%); 11 changes are off by 38%, 20%, 38%, 48% and 43% of their mean size (mark 50%); the sign is right in 10, 11, 10, 9 and 10 of 11 (mark 80%). That passes.", "Undoped CaTiO₃'s permittivity in r²SCAN+rVV10 is about 290 to 590 along its axes, against a measured 170 at room temperature (quoted by Železný and others).", "A ferroelectric cell's permittivity is that of one frozen domain. So a dopant or strain that makes it more polar can lower it here, and yet raise it at room temperature, by bringing the Curie point nearer. No such permittivity has a check against measurements.", "A finer k-mesh moved a soft mode's force constant by up to 0.1 eV/Å² in rutile, anatase and SrTiO₃, which is about 3% of a permittivity of 100, and 30% of one of 1,000. Equivalent axes can differ by as much. Four cases were repeated whole on finer meshes, which moved their gaps by under 1%.", "In the first 63 repeats in Quantum ESPRESSO, with other potentials, PBEsol's 1/ε differed by a median 3%. Soft crystals differed more: KTaO₃'s permittivity was about 330 here and 2,500 there, and BaO's 109 and 75.", "A doped cell is one arrangement, and not an average over them. So the arrangement, and the cell's shape, can decide the sign of a change, and of a trend with the share.", "The learned potential slightly favours polar forms. Of the first 135 cells that were searched again from another seed, two ended lower, by 1 and 4 meV per formula unit. "], "doubts": ["Some of these results are doubtful; see the notes after them."], "static_permittivity_along_a_b_c": {"r²SCAN+rVV10": [40.6, 164, 68.8], "PBEsol": [39.7, 177, 55.5], "LDA": [39.0, 146, 58.7]}, "principal_static_permittivities": {"r²SCAN+rVV10": [35.4, 72.6, 166], "PBEsol": [33.6, 60.8, 178], "LDA": [35.2, 62.2, 146]}, "optical_permittivity_along_a_b_c": {"PBEsol on the r²SCAN+rVV10 structure": [5.48, 5.83, 5.61], "PBEsol": [5.44, 5.8, 5.55], "LDA": [5.58, 5.89, 5.67]}, "along b (the most polarisable axis in PBEsol)": {"static_permittivity's_numerical_range": {"r²SCAN+rVV10": [145, 193], "PBEsol": [151, 223], "LDA": [127, 176]}, "permittivity_between_fields_of_±1_MV_per_cm": {"r²SCAN+rVV10": 152, "PBEsol": 185, "LDA": 135}, "polarisation_gained_in_each_field_uC_per_cm2": {"r²SCAN+rVV10": [10.87, 15.94], "PBEsol": [15.66, 16.92], "LDA": [9.94, 13.84]}, "energy_stored_in_each_field_J_per_cm3": {"r²SCAN+rVV10": [5.17, 6.7], "PBEsol": [9.23, 7.15], "LDA": [4.7, 6.28]}}, "soft_mode_along_a_b_c_per_cm": {"r²SCAN+rVV10": [105, 63, 69], "PBEsol": [108, 55, 72], "LDA": [110, 58, 74]}, "its_share_of_the_ions'_permittivity": {"r²SCAN+rVV10": [0.22, 0.34, 0.31], "PBEsol": [0.15, 0.59, 0.24], "LDA": [0.12, 0.54, 0.28]}, "the_cell's_lowest_and_highest_optical_vibration_per_cm": {"PBEsol": [55, 805]}, "gap_eV": {"r²SCAN+rVV10": 2.9, "PBEsol": 2.58, "LDA": 2.5, "HSE06": 4.06, "dielectric-dependent hybrid": 4.13}, "dielectric-dependent_hybrid's_share_of_exact_exchange": 0.177, "space_group": {"r²SCAN+rVV10": "P1, with a polar distortion", "PBEsol": "P1, with a polar distortion", "LDA": "P1, with a polar distortion"}, "a_b_c_A": {"r²SCAN+rVV10": [3.893, 3.85, 3.889], "PBEsol": [3.888, 3.84, 3.89], "LDA": [3.842, 3.809, 3.847]}, "angles_deg": {"r²SCAN+rVV10": [90.0, 89.8, 90.0], "PBEsol": [90.0, 89.8, 90.0], "LDA": [89.9, 89.9, 90.0]}, "volume_per_formula_unit_A3": {"r²SCAN+rVV10": 58.28, "PBEsol": 58.08, "LDA": 56.29}, "mean_polar_shift_of_Ti_along_a_b_c_A": {"r²SCAN+rVV10": [-0.143, 0.024, -0.097], "PBEsol": [-0.147, 0.024, -0.111], "LDA": [-0.134, 0.02, -0.095]}, "mean_angle_at_the_anions_that_join_octahedra_deg": {"r²SCAN+rVV10": 155.7, "PBEsol": 155.1, "LDA": 154.8}, "what_explains_them_in_r²SCAN+rVV10": {"by_element": {"Ca": {"mean_bond_A": 2.472, "shortest_bond_A": 2.282, "coordination": 7.4, "largest_shift_A": 0.54, "mean_PBEsol_born_charge_along_a_b_c_e": [2.53, 2.52, 2.53]}, "Ba": {"mean_bond_A": 2.79, "shortest_bond_A": 2.608, "coordination": 11.6, "largest_shift_A": 0.08, "mean_PBEsol_born_charge_along_a_b_c_e": [2.67, 2.64, 2.85]}, "Ti": {"mean_bond_A": 1.936, "shortest_bond_A": 1.81, "coordination": 5.4, "largest_shift_A": 0.22, "mean_PBEsol_born_charge_along_a_b_c_e": [5.78, 6.56, 6.03]}, "Zr": {"mean_bond_A": 2.068, "shortest_bond_A": 2.02, "coordination": 5.9, "largest_shift_A": 0.12, "mean_PBEsol_born_charge_along_a_b_c_e": [6.21, 6.23, 6.33]}, "O": {"largest_shift_A": 0.52, "mean_PBEsol_born_charge_along_a_b_c_e": [-2.79, -3.02, -2.88]}}, "framework's_bonds": {"ideal": 48, "lost": 0, "new": 0}, "valence_edge": {"over_the_mean_potential_at_the_oxygen_cores_eV": 121.98, "elements'_shares": {"O": 0.98}}, "conduction_edge": {"over_the_mean_potential_at_the_oxygen_cores_eV": 124.88, "elements'_shares": {"Ti": 0.9, "O": 0.07}}}, "changes": {"from": "perovskite CaTiO₃, stress-free", "1000 over the mean static permittivity": {"r²SCAN+rVV10": 9.0, "PBEsol": 10.8, "LDA": 7.1, "methods_agree_on_the_sign": "yes", "note": "In PBEsol this change is only an estimate, since a direction in the cell that it's compared with is too flat to resolve. With a force constant of 0.02 eV/Å² there, 1000 over that cell's permittivity is 0.2, but it could be from 0 to 0.9."}, "the permittivity between fields of ±1 MV/cm along the most polarisable axis": {"r²SCAN+rVV10": -39.0, "PBEsol": -23.0, "LDA": -14.0, "methods_agree_on_the_sign": "yes"}, "the gap, in eV": {"r²SCAN+rVV10": 0.06, "PBEsol": 0.15, "LDA": 0.08, "HSE06": 0.09, "dielectric-dependent hybrid": 0.27, "methods_agree_on_the_sign": "yes"}}, "r²SCAN+rVV10_structure": {"cell_A": [[7.786, -0.003, 0.012], [-0.003, 7.7, 0.002], [0.012, 0.002, 7.777]], "fractional_positions": {"Ca": "0.9877 0.0102 0.9964; 0.9915 0.4975 0.9638; 0.9397 0.4971 0.5042; 0.4572 0.0042 0.9958; 0.5135 0.0034 0.4625; 0.4756 0.4962 0.9887; 0.5070 0.4988 0.5039", "Ba": "0.9992 0.0025 0.5033", "Ti": "0.2374 0.2603 0.2425; 0.2468 0.2563 0.7363; 0.2421 0.7479 0.7475; 0.7402 0.2520 0.2348; 0.7330 0.2459 0.7537; 0.7501 0.7496 0.2324; 0.7307 0.7547 0.7533", "Zr": "0.2463 0.7410 0.2528", "O": "0.2265 0.2926 0.0031; 0.0079 0.2945 0.2878; 0.2166 0.0078 0.2089; 0.2950 0.2124 0.5046; 0.0092 0.2881 0.7212; 0.2212 0.9977 0.7953; 0.2224 0.6981 0.9946; 0.9932 0.7071 0.3002; 0.3206 0.4887 0.2782; 0.3061 0.7862 0.5123; 0.0099 0.7085 0.7151; 0.3013 0.4968 0.7239; 0.7989 0.2647 0.0024; 0.5101 0.2068 0.2135; 0.7910 0.0017 0.2412; 0.7176 0.2435 0.5072; 0.5041 0.2249 0.7983; 0.7818 0.0008 0.7723; 0.8074 0.7372 0.0032; 0.5130 0.7948 0.2100; 0.7101 0.5000 0.2628; 0.7096 0.7591 0.5116; 0.5056 0.7714 0.8096; 0.7225 0.4992 0.7510"}}, "notes_on_the_results": {"doubts": ["In r²SCAN+rVV10, PBEsol and the LDA the cell is polar, so its permittivity may be a frozen ferroelectric's, and far from that at room temperature."]}, "run_times": ["a search with the learned potential PET-MAD, 3 runs (20 to 40 atoms): 70 to 465 s each on 16 vCPUs (AMD EPYC, Intel Xeon).", "PBEsol relaxation in VASP, 4 runs (40 atoms): 341 to 439 s each on 32 vCPUs (AMD EPYC, Intel Xeon).", "PBEsol forces on displaced atoms in VASP, 13 runs (40 atoms): 1,258 to 2,878 s each on 32 vCPUs (AMD EPYC, Intel Xeon).", "r²SCAN+rVV10 relaxation in VASP, 2 runs (40 atoms): 794 to 1,708 s each on 32 vCPUs (AMD EPYC).", "PBEsol permittivity and Born charges by perturbation theory in VASP, 2 runs (40 atoms): 1,602 to 2,228 s each on 32 vCPUs (AMD EPYC, Intel Xeon).", "r²SCAN+rVV10 forces on displaced atoms in VASP, 6 runs (40 atoms): 978 to 1,407 s each on 32 vCPUs (AMD EPYC, Intel Xeon).", "r²SCAN+rVV10 relaxation under constant forces in VASP, 5 runs (40 atoms): 767 to 2,040 s each on 32 vCPUs (Intel Xeon).", "r²SCAN+rVV10 levels on a fine mesh in VASP (40 atoms): 612 s on 32 vCPUs (AMD EPYC).", "PBEsol relaxation under constant forces in VASP, 2 runs (40 atoms): 950 to 1,031 s each on 32 vCPUs (AMD EPYC, Intel Xeon).", "PBEsol levels on a fine mesh in VASP, 2 runs (40 atoms): 535 to 676 s each on 32 vCPUs (AMD EPYC).", "LDA relaxation in VASP (40 atoms): 464 s on 32 vCPUs (AMD EPYC).", "LDA forces on displaced atoms in VASP, 3 runs (40 atoms): 266 to 1,495 s each on 32 vCPUs (AMD EPYC, Intel Xeon).", "LDA permittivity and Born charges by perturbation theory in VASP (40 atoms): 2,126 s on 32 vCPUs (AMD EPYC).", "LDA relaxation under constant forces in VASP, 2 runs (40 atoms): 380 to 444 s each on 32 vCPUs (Intel Xeon).", "LDA levels on a fine mesh in VASP (40 atoms): 566 s on 32 vCPUs (Intel Xeon).", "HSE06 single point in VASP, 3 runs (20 to 40 atoms): 317 to 1,216 s each on 32 vCPUs (AMD EPYC, Intel Xeon).", "dielectric-dependent hybrid single point in VASP (40 atoms): 847 s on 32 vCPUs (Intel Xeon).", "PBEsol relaxation in VASP, 6 runs (20 atoms): 103 to 1,376 s each on 16 vCPUs (AMD EPYC, Intel Xeon).", "PBEsol forces on displaced atoms in VASP, 3 runs (20 atoms): 582 to 1,087 s each on 16 vCPUs (AMD EPYC).", "r²SCAN+rVV10 relaxation in VASP, 3 runs (20 atoms): 630 to 1,271 s each on 16 vCPUs (AMD EPYC, Intel Xeon).", "PBEsol permittivity and Born charges by perturbation theory in VASP, 2 runs (20 atoms): 784 to 872 s each on 16 vCPUs (AMD EPYC).", "r²SCAN+rVV10 forces on displaced atoms in VASP, 5 runs (20 atoms): 498 to 1,099 s each on 16 vCPUs (AMD EPYC, Intel Xeon).", "LDA relaxation in VASP, 2 runs (20 atoms): 141 to 296 s each on 16 vCPUs (AMD EPYC).", "LDA forces on displaced atoms in VASP, 3 runs (20 atoms): 151 to 623 s each on 16 vCPUs (AMD EPYC).", "PBEsol levels on a fine mesh in VASP, 2 runs (20 atoms): 107 to 147 s each on 16 vCPUs (Intel Xeon)."]}